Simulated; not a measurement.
{"material": "amorphous SiO₂/largely crystalline HfO₂ with an oxide layer of W, at 3.6×10¹⁴ cations/cm²", "family": "thinner and thicker dipole layers between amorphous silica and largely crystalline hafnia", "design": {"dopant": "W", "codopant": null, "share": 50, "cations": 4}, "added_cations_1e14_per_cm2": {"W": 3.63}, "method": "Learned potentials made this structure. NEP89 quenched the two films, and PET-MAD relaxed them, and then, with every mass set to 25 u, melted the middle of the stack at 5000 K, held it at 3200 K for 4.5 ps, cooled it to 1400 K in 9 ps and then to 100 K, and relaxed it. r²SCAN at 500 eV (PAW, Γ point, dipole correction) then relaxed it for up to 12 steps, towards 0.12 eV/Å. Atoms tagged 0 stayed where the potentials put them, and those tagged 2 moved as one body. The undoped stacks' and crystalline oxides' values were calculated beforehand in the DFT code, with the same PAW files. A threshold shift is the vacuum step of a blank, which is the same stack with a layer of HfO₂, less this stack's. The blank's layer has as many cations as this one. What HSE06 adds to the blank is taken from a blank with eight. No cell was tested for whether bonds still join the silica to the hafnia.", "check_against_measurements": "At this dose the method failed its check. With La, Al and Y, mean shifts from the blank were 0.165 V off, where predicting no shift gives 0.166, though the three came out in the measured order. From the stack with no layer, which wasn't the check's zero, they were 0.05 V off. The measured values were interpolated or scaled from other doses, and the other elements and quantities are unchecked at this one. No measured shift was compared for W.", "limits": "There is no silicon channel, gate metal or fixed charge, and the layer was put at the interface by hand. The potentials have no explicit long-range electrostatics. PET-MAD's energies favour large dipoles more than r²SCAN's do, so it probably exaggerates differences between layers. The slab's free faces can set its gap. The melt's height is fixed by an assumed volume for each oxide, which the added thickness mostly repeats.", "note": "This is one small glass. Its step scatters from glass to glass by 0.6 to 1.2 V, depending on the layer, so only the mean of many is a prediction. A state's shares are as the DFT code divides it among the atoms, and another division would give other shares.", "zero_of_the_shifts": "The blank only adds HfO₂ to HfO₂, which should shift nothing, yet its vacuum step lies 0.21 ± 0.05 V from that of the stack with no layer, for an unknown cause. So the zero of these shifts is unsure by about that much, and those from the blank were mostly more negative than the measured ones. This layer's mean shift is negative from the blank and positive from the stack with no layer, so the calculation doesn't show which way it moves a threshold.", "threshold_shift_of_all_cells_V": {"mean": -0.189, "standard_error": 0.075, "cells": 126, "mean_from_the_stack_with_no_layer": 0.023}, "r2SCAN": {"vacuum_step_hafnia_less_silica_eV": -0.418, "slab_gap_eV": 2.747, "highest_filled_state_shares": {"O": 0.94, "Si": 0.0, "Hf": 0.06, "W": 0.0}, "lowest_empty_state_shares": {"O": 0.41, "Si": 0.01, "Hf": 0.05, "W": 0.53}, "threshold_shift_V": -0.505, "largest_force_left_eV_per_angstrom": 0.088, "dopants": {"W": {"effective_coordination_number": 4.29, "oxygen_bond_angstrom": 1.823, "share_of_its_oxygens_on_Si": 0.16, "share_of_its_oxygens_on_Hf": 0.74}}, "Si_O_Si_bridges": 45, "oxygens_on_one_Si": 6, "O_O_bonds": 0}, "structure_from_the_learned_potentials": {"cell_angstrom": [10.5, 10.5, 29.0], "elements": "O O Si Si Si O O O Si O O Si O O Si O Si O Si Si O O O O O Si O Si O O O O Si O Si Si O O Si O O O O Si O O O O O O Si O O Si O O O O O O Si O Si O Si Si O O O Si Si O O O O O O O Hf O O Hf O Hf O Hf Hf O Hf O Hf Hf O O Hf O O O Hf O O O O O O Hf O O Hf O O Hf O O Hf O Hf O Hf O Hf Hf Hf O Hf O Hf O O O Hf O O O O O O O O O Hf O O Hf O O O O W O O O W W W O O O O O", "tags": "1110001110011001101110100001111000000010001001111010111100111110101110002211112111212211122112112221222112211121111121111221221112121211221111121111111111111111", "positions_angstrom": [[5.162, 10.344, 11.256], [9.302, 0.746, 10.921], [0.842, 6.188, 11.033], [5.177, 0.056, 7.044], [10.236, 8.836, 7.429], [8.065, 0.122, 8.743], [2.544, 3.178, 12.481], [2.613, 10.284, 10.817], [6.402, 3.09, 11.323], [1.141, 4.42, 7.823], [4.697, 5.555, 5.863], [1.142, 3.113, 11.685], [7.949, 3.06, 11.836], [2.021, 5.082, 5.458], [1.091, 3.98, 6.257], [2.143, 6.784, 11.726], [7.639, 6.418, 13.801], [6.965, 6.523, 7.006], [9.016, 10.004, 9.891], [4.812, 5.086, 9.617], [1.077, 6.395, 9.45], [5.476, 10.496, 8.606], [8.158, 6.696, 9.473], [4.266, 1.364, 6.644], [8.49, 2.088, 7.014], [3.159, 6.142, 5.989], [2.283, 10.496, 5.673], [5.293, 0.822, 9.972], [0.653, 4.606, 11.306], [1.382, 2.161, 10.394], [4.557, 6.578, 10.276], [9.384, 10.019, 6.634], [2.674, 8.983, 6.187], [4.204, 9.258, 6.764], [2.622, 1.268, 6.657], [8.585, 3.684, 6.67], [8.774, 4.814, 7.85], [2.877, 6.382, 7.576], [2.478, 1.127, 9.821], [6.706, 0.15, 6.437], [2.934, 7.616, 5.305], [1.292, 8.655, 7.018], [7.172, 8.854, 17.024], [8.154, 0.487, 7.165], [1.854, 2.555, 6.078], [7.82, 6.588, 12.193], [3.221, 4.63, 9.49], [4.062, 5.385, 12.562], [5.899, 4.438, 10.62], [9.471, 7.399, 7.237], [3.955, 3.803, 12.947], [7.084, 4.106, 6.079], [10.089, 7.09, 11.38], [9.0, 1.82, 12.112], [6.472, 1.865, 10.262], [4.076, 8.237, 12.241], [10.009, 3.853, 5.824], [5.543, 4.683, 8.227], [3.511, 10.478, 13.407], [8.288, 8.893, 10.824], [8.549, 7.294, 10.937], [8.721, 5.92, 14.928], [3.781, 9.828, 11.941], [2.164, 1.002, 8.216], [3.75, 6.741, 11.704], [2.068, 5.464, 8.639], [10.429, 2.45, 12.532], [3.968, 1.761, 9.878], [5.224, 2.903, 12.448], [8.352, 6.4, 7.869], [6.032, 5.204, 6.753], [10.206, 9.215, 9.01], [9.354, 3.331, 22.051], [1.848, 10.192, 21.432], [9.942, 1.867, 19.944], [6.636, 2.874, 14.864], [6.39, 5.409, 13.903], [1.842, 3.246, 17.747], [3.29, 8.592, 21.88], [1.098, 6.808, 14.818], [5.164, 3.573, 18.846], [1.085, 6.73, 19.492], [9.932, 8.676, 23.695], [5.946, 3.496, 20.933], [1.878, 1.597, 23.357], [3.059, 1.556, 21.694], [8.895, 8.716, 18.278], [4.972, 5.555, 20.68], [3.14, 0.195, 15.33], [4.107, 3.374, 21.846], [8.665, 1.413, 21.846], [0.761, 0.085, 19.669], [9.851, 8.361, 16.43], [6.789, 4.748, 22.591], [5.914, 10.367, 20.84], [4.024, 1.525, 16.678], [9.744, 7.026, 21.809], [7.191, 7.739, 23.622], [5.916, 6.612, 22.67], [0.1, 8.47, 19.375], [9.859, 10.167, 21.555], [1.483, 3.548, 21.557], [1.959, 8.644, 23.51], [6.872, 2.206, 22.052], [9.652, 0.089, 18.222], [0.605, 6.918, 23.27], [1.702, 6.807, 21.572], [1.986, 1.732, 19.942], [6.792, 6.627, 19.505], [2.435, 5.061, 19.703], [1.871, 5.023, 23.58], [5.228, 1.551, 18.275], [2.423, 7.21, 17.608], [5.557, 6.838, 15.876], [8.618, 1.803, 18.166], [7.6, 8.745, 19.818], [8.698, 5.235, 21.811], [5.128, 10.039, 18.867], [0.741, 3.44, 19.531], [1.861, 9.238, 15.768], [8.981, 5.275, 16.871], [3.002, 5.168, 21.871], [0.49, 3.38, 23.251], [4.822, 1.588, 20.314], [8.361, 8.535, 22.217], [9.874, 1.415, 23.538], [3.656, 8.788, 18.262], [8.282, 6.699, 18.161], [7.466, 4.724, 20.048], [7.358, 10.329, 22.214], [4.104, 5.244, 18.644], [9.895, 5.206, 23.592], [1.217, 4.339, 15.389], [5.375, 8.383, 21.433], [7.444, 6.87, 21.346], [5.091, 6.989, 18.464], [3.92, 6.759, 22.932], [4.286, 0.016, 22.118], [0.264, 6.206, 17.528], [6.853, 1.471, 17.074], [5.671, 4.679, 15.556], [2.958, 8.023, 19.977], [7.257, 1.341, 19.601], [0.666, 10.265, 23.144], [6.412, 10.386, 14.947], [9.594, 3.582, 17.923], [4.45, 9.223, 16.194], [3.877, 4.656, 16.727], [1.013, 7.657, 16.277], [7.072, 4.642, 16.908], [1.922, 1.791, 15.245], [10.354, 5.204, 20.096], [7.496, 1.362, 15.099], [6.127, 8.516, 15.676], [2.438, 3.361, 16.041], [7.172, 7.976, 14.236], [2.186, 10.073, 18.358], [3.967, 3.668, 14.575], [9.021, 1.561, 16.001], [8.322, 1.113, 13.434]]}, "structure_after_r2SCAN": {"cell_angstrom": [10.5, 10.5, 29.0], "elements": "O O Si Si Si O O O Si O O Si O O Si O Si O Si Si O O O O O Si O Si O O O O Si O Si Si O O Si O O O O Si O O O O O O Si O O Si O O O O O O Si O Si O Si Si O O O Si Si O O O O O O O Hf O O Hf O Hf O Hf Hf O Hf O Hf Hf O O Hf O O O Hf O O O O O O Hf O O Hf O O Hf O O Hf O Hf O Hf O Hf Hf Hf O Hf O Hf O O O Hf O O O O O O O O O Hf O O Hf O O O O W O O O W W W O O O O O", "tags": "1110001110011001101110100001111000000010001001111010111100111110101110002211112111212211122112112221222112211121111121111221221112121211221111121111111111111111", "positions_angstrom": [[5.182, 10.399, 11.238], [9.336, 0.772, 10.882], [0.845, 6.229, 11.006], [5.177, 0.056, 7.044], [10.236, 8.836, 7.429], [8.065, 0.122, 8.743], [2.542, 3.24, 12.418], [2.626, 10.314, 10.789], [6.42, 3.135, 11.27], [1.141, 4.42, 7.823], [4.697, 5.555, 5.863], [1.137, 3.159, 11.64], [7.965, 3.085, 11.778], [2.021, 5.082, 5.458], [1.091, 3.98, 6.257], [2.155, 6.805, 11.694], [7.656, 6.435, 13.737], [6.965, 6.523, 7.006], [9.026, 10.017, 9.883], [4.816, 5.12, 9.609], [1.078, 6.42, 9.422], [5.476, 10.496, 8.606], [8.167, 6.715, 9.457], [4.266, 1.364, 6.644], [8.49, 2.088, 7.014], [3.159, 6.142, 5.989], [2.283, 10.496, 5.673], [5.301, 0.864, 9.947], [0.635, 4.646, 11.261], [1.387, 2.201, 10.356], [4.557, 6.623, 10.235], [9.384, 10.019, 6.634], [2.674, 8.983, 6.187], [4.204, 9.258, 6.764], [2.622, 1.268, 6.657], [8.585, 3.684, 6.67], [8.774, 4.814, 7.85], [2.877, 6.382, 7.576], [2.486, 1.158, 9.809], [6.706, 0.15, 6.437], [2.934, 7.616, 5.305], [1.292, 8.655, 7.018], [7.167, 8.882, 16.919], [8.154, 0.487, 7.165], [1.854, 2.555, 6.078], [7.839, 6.58, 12.133], [3.223, 4.651, 9.501], [4.088, 5.426, 12.52], [5.935, 4.508, 10.602], [9.471, 7.399, 7.237], [3.96, 3.839, 12.879], [7.084, 4.106, 6.079], [10.107, 7.15, 11.351], [9.015, 1.848, 12.063], [6.475, 1.924, 10.19], [4.082, 8.279, 12.2], [10.009, 3.853, 5.824], [5.543, 4.683, 8.227], [3.522, 10.531, 13.358], [8.286, 8.918, 10.813], [8.563, 7.324, 10.91], [8.753, 5.946, 14.843], [3.8, 9.869, 11.905], [2.164, 1.002, 8.216], [3.761, 6.781, 11.667], [2.068, 5.464, 8.639], [10.436, 2.488, 12.491], [3.972, 1.798, 9.848], [5.212, 2.93, 12.357], [8.352, 6.4, 7.869], [6.032, 5.204, 6.753], [10.206, 9.215, 9.01], [9.346, 3.396, 21.942], [1.84, 10.257, 21.324], [9.91, 1.926, 19.824], [6.632, 2.892, 14.733], [6.41, 5.423, 13.834], [1.87, 3.319, 17.67], [3.283, 8.657, 21.772], [1.143, 6.863, 14.703], [5.153, 3.639, 18.74], [1.081, 6.789, 19.391], [9.925, 8.74, 23.587], [5.938, 3.575, 20.829], [1.871, 1.662, 23.249], [3.052, 1.62, 21.586], [8.904, 8.747, 18.162], [4.964, 5.636, 20.567], [3.13, 0.251, 15.269], [4.1, 3.439, 21.738], [8.658, 1.477, 21.738], [0.744, 0.144, 19.563], [9.851, 8.389, 16.306], [6.782, 4.813, 22.483], [5.899, 10.434, 20.741], [4.027, 1.596, 16.592], [9.737, 7.09, 21.701], [7.184, 7.803, 23.514], [5.908, 6.677, 22.562], [0.098, 8.526, 19.278], [9.851, 10.232, 21.447], [1.476, 3.612, 21.449], [1.952, 8.708, 23.402], [6.87, 2.268, 21.91], [9.622, 0.13, 18.12], [0.598, 6.983, 23.162], [1.694, 6.872, 21.464], [1.954, 1.793, 19.843], [6.776, 6.706, 19.402], [2.427, 5.127, 19.601], [1.864, 5.087, 23.472], [5.24, 1.61, 18.191], [2.422, 7.254, 17.503], [5.574, 6.854, 15.796], [8.613, 1.854, 18.032], [7.595, 8.787, 19.69], [8.691, 5.3, 21.703], [5.097, 10.102, 18.775], [0.722, 3.501, 19.428], [1.865, 9.288, 15.694], [8.995, 5.312, 16.786], [2.995, 5.233, 21.763], [0.483, 3.445, 23.143], [4.805, 1.657, 20.217], [8.354, 8.6, 22.109], [9.867, 1.48, 23.43], [3.646, 8.844, 18.156], [8.267, 6.737, 18.051], [7.459, 4.801, 19.94], [7.351, 10.393, 22.106], [4.087, 5.31, 18.538], [9.887, 5.271, 23.483], [1.255, 4.389, 15.305], [5.368, 8.448, 21.325], [7.435, 6.937, 21.243], [5.077, 7.052, 18.353], [3.913, 6.823, 22.824], [4.279, 0.081, 22.01], [0.262, 6.264, 17.433], [6.84, 1.499, 16.948], [5.683, 4.695, 15.476], [2.955, 8.088, 19.87], [7.215, 1.397, 19.449], [0.659, 10.33, 23.036], [6.41, 10.403, 14.829], [9.617, 3.628, 17.821], [4.448, 9.261, 16.099], [3.885, 4.717, 16.628], [1.02, 7.699, 16.168], [7.105, 4.629, 16.795], [1.9, 1.83, 15.178], [10.349, 5.269, 19.995], [7.482, 1.384, 15.007], [6.119, 8.539, 15.572], [2.463, 3.394, 15.962], [7.179, 7.992, 14.147], [2.171, 10.127, 18.252], [3.979, 3.673, 14.499], [9.016, 1.605, 15.905], [8.331, 1.117, 13.353]]}, "run_times": ["melt and quench of 2 cells with the learned potential PET-MAD, 64 runs (160 atoms): 2,167 to 4,503 s each on 4 vCPUs (AMD EPYC, Intel Xeon).", "r²SCAN relaxation, 128 runs (160 atoms): 120 to 863 s each on 16 vCPUs (AMD EPYC, Intel Xeon).", "HSE06 single point, 4 runs (160 atoms): 440 to 1,287 s each on 16 vCPUs (AMD EPYC, Intel Xeon)."]}